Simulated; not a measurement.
{"step": "SiHN(C(CH3)(NCH3))(CH3)* → Me-amd* + SiH*", "abbreviations": {"Me-amd": "N,N'-dimethylacetamidinate, C4H9N2"}, "face": "CoSi₂(111)", "about": "Part of a network of reactions for the thermal atomic layer deposition of CoSi2 on itself. The slab was cut from the crystal at rev-vdW-DF2's lattice (a = 5.349 Å), and is 10.7 Å thick, with its lowest 50% of atoms held and Si outermost. In rev-vdW-DF2 it had the lowest surface energy of 18 endings of 9 low-index faces that aren't polar, each in its smallest cell, at chemical potentials midway between those of the film's equilibria with its two neighbouring solids. In rev-vdW-DF2's tests of this slab with Cl, CO and an adatom, a finer k-mesh than the energies' moved an energy of adsorption by up to 0.02 eV (1.6%), a wider cell (where the site was the same) by 0.01 eV (1.2%), and more held layers by 0.09 eV (7.5%), where the percentages are of those energies' mean size.", "method": "Plane-wave PAW DFT in our DFT code. rev-vdW-DF2 made the structures and vibrations, from starts that learned potentials proposed, and r²SCAN+rVV10, optB88-vdW and RPBE are single points on those structures. optB88-vdW is close kin to rev-vdW-DF2, so their agreement shows little, and RPBE has no dispersion, so it binds large fragments too weakly. A star marks what is adsorbed. Each fragment is alone in its cell on a clean face, where a film that grows is crowded and rough. Energies are electronic, with no zero-point energy unless they say so. The slab is Co36Si72, with its lowest 54 atoms held, in a cell of 1.12 nm² by 27.5 Å, with a dipole correction. Its k-mesh is 2×2 shifted for structures and 3×3 shifted for energies, which are extrapolated from a Gaussian smearing of 0.2 eV. Each energy had a search for lower electronic states. rev-vdW-DF2's also tested for a magnet, and the other methods have spin only where it found one. Wavenumbers are with the slab held still, so by the reduced mass the stretch of a bond to one of its atoms is too low, by up to about half where that atom is much the lighter. Reactants and products are each at their lowest found, and apart, from runs that aren't among those timed here. Atoms count as bonded within 1.22 times the sum of their covalent radii plus 0.1 Å, and hollows of different stacking aren't told apart.", "search": "The learned potential PET-MAD began 18 scans and 40 guesses with the bonds half made, and refined the lowest, which it also tried at 24 other places. Another learned potential climbed from 32 copies of the lowest tops. DFT tried 2 of the lowest paths, and a lower one may exist. Moves between sites and conformers are taken to be faster than the step. One calculator jumped between all these structures, which is the likely cause of any warning on its trajectory's energy.", "known_errors": ["Against 15 barriers of small molecules on Ru, Rh, Ir and NiAl, derived from measurements (three are those of functionals that match molecular beams, one of them RPBE), the mean absolute error was 0.41 eV (46% of the mean size) in rev-vdW-DF2, 0.50 (55%) in r²SCAN+rVV10, 0.35 (39%) in optB88-vdW and 0.16 (18%) in RPBE. On average rev-vdW-DF2 put the 7 from the gas 0.56 eV (77%) too low, the 5 splittings on the surface 0.29 eV (31%) too low and the 3 recombinations 0.28 eV (22%) too high. In rev-vdW-DF2, 29 differences between them of over 0.2 eV (0.87 on average) were 58% off, and 86% had the right sign. So rev-vdW-DF2 missed our pass mark (0.2 eV and 25%, with differences under 50% off and 85% right in sign). RPBE met it. Trends between faces are barely tested. No measured case had a halogen, a precursor or a large ligand, or was on Mo or a silicide.", "A random 162 steps were searched again on PET-MAD alone, about three times as hard and from another seed. In rev-vdW-DF2 its top was over 0.1 eV lower (about 14% of a typical barrier) in 24, and that much higher in 11. Only 10 of the lower ones were converged saddles that lead to the products, and those were at most 0.5 eV lower.", "As a test of the program alone, VASP made r²SCAN+rVV10 single points on the same structures for 1099 steps of smaller fragments without spin. Its barriers differed from our DFT code's by a mean 0.004 eV (0.6% of their mean size), and by at most 0.03."], "outcome": "The top is a saddle that was converged on DFT's forces, with a negative curvature along its mode. DFT relaxations from its two sides gave the structures before and after it. Those could stop at 0.05 eV/Å, so either may be a shelf and no true minimum.", "top_above_the_reactants_eV": {"rev-vdW-DF2": 1.08, "r²SCAN+rVV10": 1.08, "optB88-vdW": 1.14, "RPBE": 1.21, "range": "0.13 eV, 12% of their mean size (0.06 eV without RPBE)"}, "reaction_energy_eV": {"rev-vdW-DF2": 0.02, "r²SCAN+rVV10": -0.24, "optB88-vdW": 0.19, "RPBE": -0.13, "range": "0.43 eV, 297% of their mean size (0.43 eV without RPBE)", "signs": "differ"}, "rates": {"about": "By transition-state theory, at kT/h over the highest in free energy of the top and the two sides, with no tunnelling, diffusion or count of equivalent paths. Where two fragments meet, a constant is per site, and is to be multiplied by both coverages. The adsorbate's atoms vibrate harmonically on a rigid slab, with imaginary modes and those under 50 cm⁻¹ raised to that, which understates the entropy of what is loosely bound.", "°C": [200, 300, 400], "forward": {"rev-vdW-DF2_zero_point_change_to_the_top_eV": -0.05, "rev-vdW-DF2_prefactor_over_the_top_at_300_°C_per_s": "4.9e+12", "log10_rate_constant_per_s": {"rev-vdW-DF2": [1.6, 3.6, 5.0], "r²SCAN+rVV10": [1.6, 3.6, 5.0], "optB88-vdW": [1.0, 3.0, 4.5], "RPBE": [0.3, 2.5, 4.0], "range": [1.3, 1.1, 1.0], "range_without_RPBE": [0.6, 0.6, 0.5]}}, "backward": {"rev-vdW-DF2_zero_point_change_to_the_top_eV": -0.03, "rev-vdW-DF2_prefactor_over_the_top_at_300_°C_per_s": "5.1e+12", "log10_rate_constant_per_s": {"rev-vdW-DF2": [1.7, 3.6, 5.0], "r²SCAN+rVV10": [-1.0, 1.4, 3.1], "optB88-vdW": [2.9, 4.6, 5.8], "RPBE": [-1.2, 1.2, 2.9], "range": [4.1, 3.4, 2.9], "range_without_RPBE": [3.9, 3.2, 2.7]}}}, "in_rev-vdW-DF2": {"apart": {"SiHN(C(CH3)(NCH3))(CH3)*": "N to 1 Si; Si to 1 Co and 1 Si", "Me-amd*": "N to 1 Co; N to 1 Si", "SiH*": "Si to 3 Co and 4 Si"}, "along_the_path": {"before": {"eV_against_the_top_on_the_structures_mesh": -0.28, "parting_N11–Si16_Å": 1.96, "bonded": "N to 1 Co; N to 1 Si; Si to 1 Co and 3 Si"}, "top": {"eV_against_the_top_on_the_structures_mesh": 0.0, "parting_N11–Si16_Å": 2.6, "bonded": "N to 1 Co; N to 1 Si; Si to 1 Co and 2 Si"}, "after": {"eV_against_the_top_on_the_structures_mesh": -0.29, "parting_N11–Si16_Å": 3.4, "bonded": "N to 1 Co; N to 1 Si; Si to 1 Co and 2 Si"}}, "at_the_top": {"bonds_to_the_slab_Å": {"N5–Co(s)": [2.03], "N11–Si(s)": [1.86], "Si16–Co(s)": [2.15], "Si16–Si(s)": [2.34, 2.61]}, "own_bonds_Å": {"C1–N5": 1.47, "N5–C6": 1.32, "C6–C7": 1.5, "C6–N11": 1.37, "N11–C12": 1.47, "Si16–H17": 1.5}, "bader_charge_e": -0.46, "bader_charges_e": {"C1": 0.3, "N5": -1.1, "C6": 0.99, "C7": 0.02, "N11": -1.39, "C12": 0.31, "Si16": 0.82}, "work_function_eV": {"clean": 5.15, "with_it": 3.54}, "d_band_centre_of_the_bonded_atoms_when_clean_eV": -1.26, "largest_move_of_a_slab_atom_Å": 0.37, "wavenumbers_cm-1": "162i 44 65 106 129 150 188 199 223 234 251 266 312 361 370 381 433 515 545 582 622 807 953 1003 1013 1073 1089 1110 1124 1147 1325 1356 1383 1407 1408 1419 1428 1433 1448 1461 1522 2073 2916 2925 2947 2977 2995 3011 3020 3033 3075", "structure_Å": "C1 0.00 0.00 2.41; H2 -0.82 -0.08 3.14; H3 -0.13 -0.80 1.67; H4 0.97 -0.16 2.91; N5 -0.04 1.30 1.72; C6 -0.04 2.37 2.49; C7 0.01 2.30 3.99; H8 -1.01 2.38 4.41; H9 0.60 3.13 4.40; H10 0.44 1.36 4.34; N11 -0.06 3.61 1.90; C12 -0.63 4.74 2.65; H13 -0.14 4.87 3.63; H14 -1.71 4.61 2.80; H15 -0.48 5.66 2.07; Si16 2.23 4.72 1.39; H17 2.14 5.06 2.85; Co(s) -0.06 1.39 -0.31; Si(s) -0.15 3.65 0.04; Co(s) 1.73 4.70 -0.69; Si(s) 3.79 3.54 0.11; Si(s) 1.81 6.93 0.06"}}, "run_times": ["a search for a fragment's poses with the learned potential PET-MAD (125 atoms): 1,309 s on 16 vCPUs (AMD EPYC).", "a search for a step's saddles with the learned potential PET-MAD (125 atoms): 1,743 s on 16 vCPUs (Intel Xeon).", "rev-vdW-DF2 search for a saddle and its ends in our DFT code, with the learned potential PET-MAD choosing the steps (125 atoms): 962 s on 16 vCPUs (AMD EPYC).", "rev-vdW-DF2 relaxation of a slab in our DFT code (108 atoms): 32 s on 16 vCPUs (AMD EPYC).", "rev-vdW-DF2 single point on a slab in our DFT code, with a search for lower electronic states, 3 runs (108 to 125 atoms): 19 to 373 s each on 16 vCPUs (AMD EPYC).", "r²SCAN+rVV10 single point on a slab in our DFT code, with a search for lower electronic states, 2 runs (108 to 125 atoms): 115 to 353 s each on 16 vCPUs (AMD EPYC, Intel Xeon).", "optB88-vdW single point on a slab in our DFT code, with a search for lower electronic states, 2 runs (108 to 125 atoms): 45 to 93 s each on 16 vCPUs (AMD EPYC).", "RPBE single point on a slab in our DFT code, with a search for lower electronic states, 2 runs (108 to 125 atoms): 34 to 84 s each on 16 vCPUs (AMD EPYC).", "searches for saddles and their ends with a learned potential, and not DFT (125 atoms): 18 s on one shared H100.", "rev-vdW-DF2 force constants of an adsorbate by finite differences in our DFT code, 3 runs (125 atoms): 576 to 856 s each on 16 vCPUs (AMD EPYC)."]}